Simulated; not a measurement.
{"formula": "GdRh2Si2", "space_group": "I4/mmm", "property": "cell", "units": {"volume": "Å³ per atom", "a": "Å", "c": "Å"}, "notes": ["A calculated cell leaves out zero-point and thermal expansion, unless its method names them.", "The starting structure is a calculated one from the Materials Project, with 5 atoms in the primitive cell.", "Each ground state has the lowest of a few collinear magnetic orders, which needn't be the real crystal's.", "A method without structure_from relaxed the crystal itself. Its time sums all of its runs on this crystal, with any search of magnetic orders. A method with structure_from starts from that ground state, whose runs its time leaves out, and so does one with relaxed_again_from, which then relaxes the crystal by its own method. Runs on elements and free atoms, which many crystals share, are mostly left out too. Machines differ, so like runs' times can differ severalfold. K-points are counted before symmetry."], "calculated": {"the local density approximation": [{"method": "LDA", "program": "our DFT code", "values": {"volume": 15.77, "a": 3.992, "c": 9.897}, "magnetic_order": "antiferromagnetic", "vCPU_hours": 0.26, "longest_run": "Our DFT code, LDA single point with band energies (10 atoms, 600 k-points, bands at 149 k-points, spin-polarised): 22 s on 16 vCPUs (AMD EPYC)"}], "GGAs": [{"method": "AM05", "program": "VASP 6.6.1", "values": {"volume": 16.07, "a": 4.015, "c": 9.97}, "magnetic_order": "antiferromagnetic"}, {"method": "BLYP", "program": "our DFT code", "values": {"volume": 17.48, "a": 4.147, "c": 10.164}, "magnetic_order": "antiferromagnetic", "vCPU_hours": 0.19, "longest_run": "Our DFT code, BLYP single point with band energies (10 atoms, 486 k-points, bands at 126 k-points, spin-polarised): 25 s on 16 vCPUs (Intel Xeon)"}, {"method": "PBE", "program": "our DFT code", "values": {"volume": 16.67, "a": 4.071, "c": 10.061}, "magnetic_order": "antiferromagnetic", "vCPU_hours": 0.19, "longest_run": "Our DFT code, PBE single point with band energies (10 atoms, 576 k-points, bands at 148 k-points, spin-polarised): 22 s on 16 vCPUs (Intel Xeon)"}, {"method": "PBEsol", "program": "our DFT code", "values": {"volume": 16.13, "a": 4.023, "c": 9.967}, "magnetic_order": "antiferromagnetic", "vCPU_hours": 0.23, "longest_run": "Our DFT code, PBEsol single point with band energies (10 atoms, 576 k-points, bands at 148 k-points, spin-polarised): 28 s on 16 vCPUs (Intel Xeon)"}, {"method": "revPBE", "program": "our DFT code", "values": {"volume": 16.91, "a": 4.091, "c": 10.107}, "magnetic_order": "antiferromagnetic", "vCPU_hours": 0.23, "longest_run": "Our DFT code, revPBE single point (10 atoms, 288 k-points, spin-polarised, light settings): 24 s on 4 vCPUs (AMD EPYC)"}, {"method": "RPBE", "program": "our DFT code", "values": {"volume": 17.0, "a": 4.098, "c": 10.124}, "magnetic_order": "antiferromagnetic", "vCPU_hours": 0.21, "longest_run": "Our DFT code, RPBE single point with band energies (10 atoms, 576 k-points, bands at 148 k-points, spin-polarised): 23 s on 16 vCPUs (AMD EPYC)"}], "GGAs with dispersion forces": [{"method": "BEEF-vdW", "program": "VASP 6.6.1", "values": {"volume": 16.78, "a": 4.085, "c": 10.056}, "magnetic_order": "antiferromagnetic"}, {"method": "optB86b-vdW", "program": "VASP 6.6.1", "values": {"volume": 16.43, "a": 4.051, "c": 10.01}, "magnetic_order": "antiferromagnetic"}, {"method": "optB88-vdW", "program": "VASP 6.6.1", "values": {"volume": 16.7, "a": 4.079, "c": 10.041}, "magnetic_order": "antiferromagnetic"}, {"method": "PBE+D3", "program": "our DFT code", "values": {"volume": 16.11, "a": 4.026, "c": 9.938}, "magnetic_order": "antiferromagnetic", "vCPU_hours": 0.16, "longest_run": "Our DFT code, PBE+D3 single point with band energies (10 atoms, 576 k-points, bands at 148 k-points, spin-polarised): 15 s on 16 vCPUs (AMD EPYC)"}, {"method": "rev-vdW-DF2", "program": "VASP 6.6.1", "values": {"volume": 16.46, "a": 4.054, "c": 10.014}, "magnetic_order": "antiferromagnetic"}, {"method": "revPBE+D3", "program": "our DFT code", "values": {"volume": 15.83, "a": 4.002, "c": 9.884}, "magnetic_order": "antiferromagnetic", "vCPU_hours": 0.31, "longest_run": "Our DFT code, revPBE+D3 single point with band energies (10 atoms, 576 k-points, bands at 148 k-points, spin-polarised): 25 s on 16 vCPUs (AMD EPYC)"}, {"method": "rVV10", "program": "VASP 6.6.1", "values": {"volume": 16.95, "a": 4.1, "c": 10.083}, "magnetic_order": "antiferromagnetic"}, {"method": "vdW-DF-cx", "program": "VASP 6.6.1", "values": {"volume": 16.25, "a": 4.034, "c": 9.985}, "magnetic_order": "antiferromagnetic"}, {"method": "vdW-DF2", "program": "VASP 6.6.1", "values": {"volume": 17.87, "a": 4.186, "c": 10.199}, "magnetic_order": "antiferromagnetic"}, {"method": "vdW-DF3-opt2", "program": "VASP 6.6.1", "values": {"volume": 16.41, "a": 4.05, "c": 10.006}, "magnetic_order": "antiferromagnetic"}], "meta-GGAs": [{"method": "LAK", "program": "VASP 6.6.1", "values": {"volume": 16.83, "a": 4.088, "c": 10.07}, "magnetic_order": "antiferromagnetic"}, {"method": "r²SCAN", "program": "our DFT code", "values": {"volume": 16.43, "a": 4.049, "c": 10.022}, "magnetic_order": "antiferromagnetic", "vCPU_hours": 0.34, "longest_run": "Our DFT code, r²SCAN relaxation (10 atoms, 576 k-points, spin-polarised, 4 steps): 19 s on 16 vCPUs (AMD EPYC)"}, {"method": "r²SCAN", "program": "VASP 6.6.1", "values": {"volume": 16.43, "a": 4.051, "c": 10.015}, "magnetic_order": "antiferromagnetic"}, {"method": "r²SCAN+D3", "program": "our DFT code", "values": {"volume": 16.17, "a": 4.029, "c": 9.963}, "magnetic_order": "antiferromagnetic", "vCPU_hours": 0.47, "longest_run": "Our DFT code, r²SCAN+D3 single point (10 atoms, 576 k-points, spin-polarised): 36 s on 16 vCPUs (Intel Xeon)"}, {"method": "r²SCAN+D4", "program": "our DFT code", "values": {"volume": 16.26, "a": 4.036, "c": 9.982}, "magnetic_order": "antiferromagnetic", "vCPU_hours": 0.39, "longest_run": "Our DFT code, r²SCAN+D4 single point with band energies (10 atoms, 576 k-points, bands at 148 k-points, spin-polarised): 29 s on 16 vCPUs (Intel Xeon)"}, {"method": "r²SCAN+rVV10", "program": "our DFT code", "values": {"volume": 16.29, "a": 4.037, "c": 9.993}, "magnetic_order": "antiferromagnetic", "vCPU_hours": 0.45, "longest_run": "Our DFT code, r²SCAN+rVV10 single point with band energies (10 atoms, 576 k-points, bands at 148 k-points, spin-polarised): 35 s on 16 vCPUs (Intel Xeon)"}], "hybrid functionals": [{"method": "B3LYP", "program": "our DFT code", "values": {"volume": 16.91, "a": 4.096, "c": 10.075}, "magnetic_order": "antiferromagnetic, undecided", "vCPU_hours": 11, "longest_run": "Our DFT code, B3LYP relaxation (10 atoms, 108 k-points, spin-polarised, 5 steps): 16 min on 16 vCPUs (Intel Xeon)"}, {"method": "HSE06", "program": "our DFT code", "values": {"volume": 16.3, "a": 4.038, "c": 9.999}, "magnetic_order": "antiferromagnetic, undecided", "vCPU_hours": 6.1, "longest_run": "Our DFT code, HSE06 relaxation (10 atoms, 108 k-points, spin-polarised, 5 steps): 13 min on 16 vCPUs (Intel Xeon)"}, {"method": "HSE06+D3", "program": "our DFT code", "values": {"volume": 15.61, "a": 3.985, "c": 9.833}, "magnetic_order": "antiferromagnetic, undecided", "vCPU_hours": 4.8, "longest_run": "Our DFT code, HSE06+D3 relaxation (10 atoms, 108 k-points, spin-polarised, 5 steps): 4.2 min on 16 vCPUs (AMD EPYC)"}, {"method": "HSEsol", "program": "our DFT code", "values": {"volume": 15.97, "a": 4.008, "c": 9.937}, "magnetic_order": "antiferromagnetic, undecided", "vCPU_hours": 5.8, "longest_run": "Our DFT code, HSEsol relaxation (10 atoms, 108 k-points, spin-polarised, 7 steps): 8.4 min on 16 vCPUs (Intel Xeon)"}, {"method": "PBE0", "program": "our DFT code", "values": {"volume": 16.28, "a": 4.038, "c": 9.983}, "magnetic_order": "antiferromagnetic, undecided", "vCPU_hours": 6.7, "longest_run": "Our DFT code, PBE0 relaxation (10 atoms, 108 k-points, spin-polarised, 5 steps): 10 min on 16 vCPUs (Intel Xeon)"}, {"method": "r²SCAN0", "program": "our DFT code", "values": {"volume": 16.16, "a": 4.029, "c": 9.954}, "magnetic_order": "antiferromagnetic, undecided", "vCPU_hours": 6.9, "longest_run": "Our DFT code, r²SCAN0 single point (10 atoms, 108 k-points, spin-polarised): 5.5 min on 16 vCPUs (Intel Xeon)"}, {"method": "r²SCANh", "program": "our DFT code", "values": {"volume": 16.31, "a": 4.041, "c": 9.99}, "magnetic_order": "antiferromagnetic, undecided", "vCPU_hours": 5.3, "longest_run": "Our DFT code, r²SCANh relaxation (10 atoms, 108 k-points, spin-polarised, 5 steps): 8.1 min on 16 vCPUs (Intel Xeon)"}]}, "without_a_value": [{"methods": ["SCAN in VASP"], "why": "Our set-up doesn't run it."}, {"methods": ["revTPSS in VASP"], "why": "Our set-up doesn't run it."}, {"methods": ["MS2 in VASP"], "why": "Our set-up doesn't run it."}, {"methods": ["OFR2 in VASP"], "why": "Our set-up doesn't run it."}]}